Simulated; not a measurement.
{"formula": "CsNa2Pb2Br7", "space_group": "I4/mmm", "property": "orbital make-up of the electronic states", "method": {"name": "r²SCAN+rVV10, with Löwdin's projections of the states", "program": "our DFT code", "known_error": "In our tests on 61 crystals, our DFT code and VASP agreed within 0.05 eV on a centre and 1 point on a share nine times in ten, but another choice of orbitals often changes a share by 10 to 60% of itself, and typically moves a centre by 0.1 eV, or by 0.3 for an early metal's d and 0.7 for a metal's p."}, "notes": ["Our DFT code projects the states on free atoms' orbitals, made orthogonal by Löwdin's method, and our own script averages over energy, so counts and shares are approximate.", "A shell's centre is the mean energy of the middle 80% of its filled states, over all its element's atoms, and its marks are the means around their 10% and 90% points. Its count includes its share of the bonds, so a formally empty shell has one too.", "Energies are from the valence-band top, and states are counted down to −17 eV. A shell may have gaps between its marks, so its centre is a mean and needn't be a level. Weight in a distant band can pull a mark far out, and the centre too.", "The shares of the highest filled and the lowest empty state are means over any states that are degenerate with them. Those within 0.3 eV can differ, since a flatter band nearby can outweigh that state.", "The rest of the states lies in shells that aren't named, such as most elements' outer s, or in no orbital, as between the atoms. Most metals' empty p shells aren't projected on, so their neighbours' counts and shares take in part of that weight.", "The empty d shell of Cs isn't projected on, so the other atoms' shares take in part of that weight.", "These states are calculated without spin–orbit coupling, which would split Br 4p, Cs 5p and Pb 6p.", "The remaining notes are on the crystal's structure and ground state.", "Without spin–orbit coupling, the gap in r²SCAN+rVV10 of a halide of Tl or Pb is typically about 10% too narrow.", "With spin–orbit coupling a gap in r²SCAN+rVV10 is usually too narrow, so it needn't be nearer the real one than the gap without."], "values": {"filled_shells": {"Cs 5p": {"electrons_per_atom": 6.0, "centre_eV": -7.9, "lower_mark_eV": -7.9, "upper_mark_eV": -7.9}, "Pb 6s": {"electrons_per_atom": 1.9, "centre_eV": -6.94, "lower_mark_eV": -9.0, "upper_mark_eV": -1.1}, "Pb 6p": {"electrons_per_atom": 1.4, "centre_eV": null, "lower_mark_eV": null, "upper_mark_eV": -2.1}, "Br 4p": {"electrons_per_atom": 5.5, "centre_eV": -2.24, "lower_mark_eV": -3.5, "upper_mark_eV": -1.4}}, "shares_within_0.3_eV_of_the_valence_band_top_percent": {"Br 4p": 67, "Pb 6s": 27, "Pb 6p": 5, "the rest": 1}, "shares_within_0.3_eV_of_the_conduction_band_bottom_percent": {"Pb 6p": 84, "Br 4p": 3, "the rest": 12}, "shares_of_the_highest_filled_state_percent": {"Br 4p": 70, "Pb 6s": 28, "Pb 6p": 1, "the rest": 1}, "shares_of_the_lowest_empty_state_percent": {"Pb 6p": 87, "Br 4p": 1, "the rest": 12}}, "structure": {"cell": {"a": 5.938, "c": 23.34}, "sites": [["Cs", "2a", 0, 0, 0], ["Na", "4d", 0, 0.5, 0.25], ["Pb", "4e", 0, 0, 0.3749], ["Br", "2b", 0, 0, 0.5], ["Br", "4e", 0, 0, 0.2455], ["Br", "8g", 0, 0.5, 0.1207]], "relaxed_in": "r²SCAN+rVV10", "starting_structure": "a calculated one from the Alexandria database"}, "ground_state": {"method": "r²SCAN+rVV10", "program": "our DFT code", "energy_above_hull_meV_per_atom": 42, "magnetic_order": "none"}, "notes_on_the_results": {"notes": ["Part of Pb 6p lies far down, among the s bands, which pull its lower mark down to −14.5 eV, and can pull its centre too, which comes out at −4.66 eV, so neither is given as a value.", "The highest energy at which Cs 5p holds most of the states is −7.87 eV, with no empty range between that and the next filled states.", "The remaining notes are on the crystal's structure and ground state.", "The crystal's relaxation began in space group Imm2 with 12 atoms in the primitive cell, and ended within 0.03 Å of the higher symmetry of space group I4/mmm."]}, "run_times": {"this_property": ["Our DFT code, r²SCAN+rVV10 single point with density of states (12 atoms, 5×5×5 k-mesh, 10×10×10 k-mesh for the density of states): 99 s on 16 vCPUs (Intel Xeon)."]}}